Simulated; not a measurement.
{"formula": "Cs2TlAgBr6", "space_group": "Fm-3m", "property": "an insulator's quasiparticle gap, as photoemission measures it", "method": {"name": "G₀W₀, starting from the crystal as relaxed in HSE06", "program": "dft", "settings": {"start": "HSE06"}, "as_run": ["G₀W₀ from HSE06, by the DFT code, on the structure that HSE06 relaxed in the DFT code, with the screening's full dependence on frequency and without spin–orbit coupling or phonons."], "by_quantity": ["band gap, least direct gap: G₀W₀ from HSE06"], "in_general": "One step of many-body perturbation theory corrects a starting functional's band edges for screened exchange and correlation. Excitons, phonons and spin–orbit coupling, which usually lower absorption edges, are left out. Started from r²SCAN it averaged 0.1 eV above 24 simple solids' measured gaps, and started from HSE06 0.3, scattering by 0.2. Those tests extrapolated the basis, where this calculation takes the DFT code's correction for it, and their errors needn't hold where compact d or f levels form a band edge. The DFT code calculates the quasiparticle levels. Our own scripts extrapolate them in k-points, apply the DFT code's correction for the incomplete basis, interpolate the corrections onto the crystal's denser bands, and for heavy atoms may estimate spin–orbit coupling from its effect in r²SCAN."}, "notes": ["G₀W₀ from HSE06, by the DFT code, on the structure that HSE06 relaxed in the DFT code, with the screening's full dependence on frequency and without spin–orbit coupling or phonons."], "caution": "Some of these results are doubtful; see the notes after them.", "values": {"band_gap_by_G₀W₀_from_HSE06_in_eV": 0.87, "least_direct_gap_by_G₀W₀_from_HSE06_in_eV": 0.87, "excess_of_the_least_direct_gap_over_the_band_gap_by_G₀W₀_from_HSE06_in_eV": 0}, "structure": {"cell": {"a": 11.228}, "sites": [["Cs", "8c", 0.25, 0.25, 0.25], ["Tl", "4a", 0, 0, 0], ["Ag", "4b", 0.5, 0.5, 0.5], ["Br", "24e", 0.2464, 0, 0]], "relaxed_in": "HSE06", "starting_structure": "a calculated one from the Materials Project"}, "notes_on_the_results": {"notes": ["Band gap by G₀W₀: 0.87 eV, direct, at Γ. Other k-points, in another valley or along a flat band, lie so near an edge in energy that whether the gap is direct is too close to tell. Taken at face value, the valence band is about as high at X as at Γ.", "In HSE06, G₀W₀'s two edge states lie 0.14 eV apart. With bare exact exchange in place of HSE06's exchange and correlation they would lie 5.6 eV apart, so screening takes back 4.7 eV. The quasiparticles' weights Z are 0.74 at the top and 0.78 at the bottom.", "Convergence: 27 k-points, with the screening and the empty bands cut off at 100 eV, give an unconverged 0.52 eV between the final edge states. Extrapolating the mesh, from 16 and 27 points, changes that by +0.05 eV. The DFT code's own correction for the incomplete basis, taken from two further runs on that finer mesh, one without it and one with it and with the program's own choice of bands and screening cutoff, changes those states' separation by +0.29 eV. The numerical error is about ±0.25 eV, mostly from the basis. That error's share from the basis isn't measured for this crystal, but is taken as 40% of the correction, and at least 0.25 eV.", "So narrow a gap in HSE06 screens too strongly, and one step of GW from it is unreliable. The compact d levels of Ag converge very slowly with the basis in GW, so where they form a band edge, the gap rests on the DFT code's correction for that basis, and may be off by a few tenths of an eV. Spin–orbit coupling on Tl can narrow the gap by tenths of an eV or more where its p or d states form a band edge, above all a degenerate one."], "on_the_method": {"caveats": ["So narrow a gap in HSE06 screens too strongly, and one step of GW from it is unreliable. The compact d levels of Ag converge very slowly with the basis in GW, so where they form a band edge, the gap rests on the DFT code's correction for that basis, and may be off by a few tenths of an eV.", "The numerical error is about ±0.25 eV, mostly from the basis. That error's share from the basis isn't measured for this crystal, but is taken as 40% of the correction, and at least 0.25 eV."], "uncertainty_of_the_calculation": {"band gap": "0.25 eV"}}}, "run_times": {"this_calculation": ["G₀W₀@HSE06 quasiparticle energies with their ground state (10 atoms, 16 k-points, 850 bands, 100 eV screening cutoff): 44 s on 4 vCPUs (AMD EPYC).", "G₀W₀@HSE06 quasiparticle energies with their ground state (10 atoms, 3×3×3 k-mesh, 850 bands, 100 eV screening cutoff): 25 s on 16 vCPUs (AMD EPYC).", "G₀W₀@HSE06 quasiparticle energies without the basis correction, with their ground state (10 atoms, 3×3×3 k-mesh, 850 bands, 100 eV screening cutoff): 60 s on 4 vCPUs (Intel Xeon).", "G₀W₀@HSE06 quasiparticle energies with the basis correction, with their ground state (10 atoms, 3×3×3 k-mesh, 451 bands, 100 eV screening cutoff): 59 s on 4 vCPUs (Intel Xeon).", "r²SCAN single point with band energies (10 atoms, 5×5×5 k-mesh, bands at 4 k-points): 5 s on 4 vCPUs (AMD EPYC).", "r²SCAN single point (10 atoms, 3×3×3 k-mesh): 4 s on 4 vCPUs (AMD EPYC).", "Together these used 18 vCPU-minutes."]}}